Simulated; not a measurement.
{"material": "Im-3m Nb(110) on P6₃/mcm Sc₅Si₃(10-10)", "family": "joints between two conductors", "design": {"substrate": "Sc5Si3", "film": "Nb", "fit": 1}, "method": "One abrupt interface between two stoichiometric slabs in vacuum, at 0 K, with the film strained to the substrate. Indices are on the axes of each space group's standard setting. Each crystal was relaxed beforehand in r²SCAN+rVV10 in VASP. The learned potential PET-MAD ranked its faces and endings, and with D3 chose the arrangement, and but for magnetic metals and some other magnets set the film's thinning and inner displacements and each slab's far face, which DFT holds as they are. r²SCAN+rVV10 in our DFT code (PAW, 480 eV, dipole correction) relaxed up to 6 Å on each side of the interface, and the same atoms of each slab alone, for up to three pairs of endings. The values are those of the pair with the highest work of separation less the cost of its two cuts, which is the potential's less what the bare slabs gain in DFT.", "check_against_measurements": {"summary": "The works were compared with published values for 30 pairs. The 6 pairs of solid elements, whose values rest on estimated surface energies, were 0.27 J/m² off (root mean square), but the 24 of a metal on a carbide, nitride or boride, mostly measured as liquid drops and then raised by 28% (the median by which the solid metals' calculated surface energies exceed their liquids' measured surface tensions), were 1.3 J/m² too high on average, and their differences hardly beat predicting none (1.15 against 1.26 J/m²). The work functions of 41 faces, nearly all of elements, were 0.31 eV off, and 0.11 eV too low on average. Works between other compounds, and the distance, are unchecked. About a fifth of the library was added after this comparison: most of its magnets, ordered alloys and semimetals, every crystal of over 24 atoms, and those with Pr, Nd or a noble gas.", "properties": {"work of separation": {"bar": "missed, with an error in a change of 1.18 J/m², against a bar of 0.45 and 1.44 for predicting no change", "least_change_taken_as_resolved": "1.45 J/m²"}, "contact potential": {"bar": "missed, with an error in a change of 0.41 eV, against a bar of 0.30 and 0.82 for predicting no change", "least_change_taken_as_resolved": "0.45 eV"}}}, "warnings": ["Nothing tests how far the two crystals would react in time, or whether this interface could be grown. Other faces, endings or oxygen contents can give very different values."], "substrate": {"formula": "Sc5Si3", "space_group": "P6_3/mcm", "lattice_lengths_A": [7.882, 7.882, 5.826], "face": "(10-10)", "cells_in_the_ending": 1, "outer_planes_before_relaxing": "Si₂, Sc₂ at 0.4 Å, Sc₂ at 1.0 Å, Sc₂Si₂ at 2.7 Å", "on_the_relaxed_bare_face": "each element's outermost atom lies at a depth of 0.0 Å for Si and 0.5 Å for Sc", "bare_work_function_eV": 4.63}, "film": {"formula": "Nb", "space_group": "Im-3m", "lattice_lengths_A": [3.294, 3.294, 3.294], "face": "(110)", "cells_in_the_ending": 1, "outer_planes_before_relaxing": "Nb, Nb at 2.3 Å", "note": "The lattice lengths are the unstrained crystal's, and the bare levels the strained film's.", "bare_work_function_eV": 4.69}, "fit": "6 cells of Nb(110) on 1 of Sc₅Si₃(10-10), with [1-1-1] along [0001], in 45.9 Å² and 62 atoms; the film is strained by +2.1% and −2.3% in the plane and +0.1% along its normal", "values": {"work_of_separation_J_per_m2": 3.85, "shortest_distance_across_A": 2.57, "contact_potential_eV": 0.06}, "standard_errors": {}, "definitions": {"work_of_separation_J_per_m2": "The energy to part the interface into two relaxed slabs, with the film still strained.", "shortest_distance_across_A": "The shortest distance between an atom of the substrate and one of the film.", "contact_potential_eV": "The film's work function less the substrate's, on the bare faces that join."}, "search": ["the learned potential PET-MAD, with D3's dispersion, relaxed 30 placings of 3 pairs of endings, and has a work of separation of 4.00 J/m² for this one", "Sc₅Si₃ ends, before relaxing and in one cell of its face, in Si₂, Sc₂ at 0.4 Å, Sc₂ at 1.0 Å, Sc₂Si₂ at 2.7 Å"], "other_endings": ["in the same DFT with Sc₅Si₃ ending in Sc₂Si₂, Sc₂ at 1.6 Å, Sc₂ at 2.3 Å, Si₂ at 2.7 Å, which ranks 0.46 J/m² behind: contact potential +1.35 eV and work of separation 3.37 J/m², with a bare work function of 3.34 eV for Sc₅Si₃ and Nb–Sc nearest across (its joined cell's furthest atom, of Nb, moved 0.34 Å)", "in the same DFT with Sc₅Si₃ ending in Sc₂, Sc₂ at 0.6 Å, Si₂ at 1.0 Å, Si₂ at 2.5 Å, which ranks 0.66 J/m² behind: contact potential +1.57 eV and work of separation 3.18 J/m², with a bare work function of 3.12 eV for Sc₅Si₃ and Nb–Si nearest across (its joined cell's furthest atom, of Si, moved 0.33 Å)"], "bonding": "shortest distance across 2.57 Å (Nb–Si, the film's atom first); contacts within 1.17 times their covalent radii and 0.7 Å of both atoms' shortest: Nb–Si 17.4 per nm² at 2.57–3.11 Å, Nb–Sc 26.1 per nm² at 2.98–3.35 Å", "structure": {"cell_A": [[5.826, 0.0, 0.0], [0.0, 7.882, 0.0], [0.0, 0.0, 38.4]], "symbols": "Si Si Sc Sc Sc Sc Sc Sc Si Si Sc Sc Sc Sc Si Si Si Si Sc Sc Sc Sc Sc Sc Si Si Sc Sc Sc Sc Si Si Nb Nb Nb Nb Nb Nb Nb Nb Nb Nb Nb Nb Nb Nb Nb Nb Nb Nb Nb Nb Nb Nb Nb Nb Nb Nb Nb Nb Nb Nb", "substrate_atoms": 32, "positions_from_the_learned_potential_A": [[4.38, 5.61, 7.54], [1.47, 2.27, 7.54], [5.83, 0.0, 8.01], [2.91, 7.88, 8.01], [1.45, 4.87, 8.41], [4.36, 3.01, 8.42], [4.37, 5.85, 10.2], [1.46, 2.03, 10.2], [4.37, 0.89, 10.21], [1.45, 6.99, 10.21], [4.37, 3.0, 11.86], [1.46, 4.89, 11.86], [0.0, 0.0, 12.46], [2.91, 0.0, 12.46], [1.46, 2.39, 12.88], [4.37, 5.5, 12.88], [4.37, 1.56, 14.32], [1.46, 6.33, 14.32], [5.82, 3.94, 14.75], [2.91, 3.94, 14.72], [1.46, 0.95, 15.36], [4.36, 6.93, 15.36], [4.38, 1.89, 16.98], [1.44, 5.99, 16.99], [4.34, 4.78, 16.97], [1.49, 3.1, 16.97], [4.32, 6.86, 18.78], [1.51, 1.03, 18.78], [0.0, 3.94, 19.17], [2.92, 3.95, 19.27], [1.24, 6.37, 19.66], [4.57, 1.51, 19.65], [0.98, 2.63, 30.86], [0.01, 3.94, 28.63], [0.98, 2.63, 26.29], [0.01, 3.94, 23.99], [0.97, 2.59, 21.64], [1.95, 5.26, 30.86], [0.98, 6.57, 28.63], [1.95, 5.26, 26.29], [0.98, 6.58, 23.94], [1.97, 5.2, 21.8], [2.93, 0.0, 30.86], [1.95, 1.32, 28.63], [2.92, 0.0, 26.29], [1.94, 1.29, 23.91], [2.91, 0.0, 21.43], [3.9, 2.63, 30.86], [2.93, 3.94, 28.63], [3.9, 2.63, 26.29], [2.92, 3.94, 24.05], [3.87, 2.7, 21.8], [4.87, 5.26, 30.86], [3.9, 6.57, 28.63], [4.87, 5.26, 26.29], [3.91, 6.6, 23.9], [4.88, 5.3, 21.62], [0.01, 0.0, 30.86], [4.87, 1.32, 28.63], [0.01, 0.0, 26.29], [4.86, 1.31, 23.95], [0.0, 0.01, 21.5]], "relaxed_positions_A": [[4.38, 5.61, 7.54], [1.47, 2.27, 7.54], [5.83, 0.0, 8.01], [2.91, 7.88, 8.01], [1.45, 4.87, 8.41], [4.36, 3.01, 8.42], [4.37, 5.85, 10.2], [1.46, 2.03, 10.2], [4.37, 0.89, 10.21], [1.45, 6.99, 10.21], [4.37, 3.0, 11.86], [1.46, 4.89, 11.86], [0.0, 0.0, 12.46], [2.91, 0.0, 12.46], [1.46, 2.39, 12.88], [4.37, 5.5, 12.88], [4.37, 1.56, 14.32], [1.46, 6.33, 14.32], [5.83, 3.94, 14.78], [2.91, 3.94, 14.7], [1.46, 0.96, 15.37], [4.36, 6.93, 15.37], [4.38, 1.89, 17.0], [1.44, 6.0, 17.0], [4.3, 4.77, 16.99], [1.52, 3.11, 16.99], [4.32, 6.85, 18.8], [1.51, 1.03, 18.8], [0.0, 3.94, 19.15], [2.91, 3.94, 19.28], [1.21, 6.39, 19.7], [4.62, 1.5, 19.7], [0.98, 2.63, 30.85], [0.01, 3.95, 28.62], [0.98, 2.63, 26.28], [0.0, 3.94, 24.0], [0.97, 2.57, 21.64], [1.95, 5.26, 30.85], [0.98, 6.57, 28.62], [1.95, 5.26, 26.28], [0.99, 6.58, 23.99], [1.97, 5.17, 21.83], [2.92, 0.0, 30.85], [1.95, 1.32, 28.62], [2.92, 0.0, 26.28], [1.93, 1.29, 23.94], [2.92, 0.0, 21.49], [3.89, 2.63, 30.85], [2.92, 3.95, 28.62], [3.89, 2.63, 26.28], [2.92, 3.94, 24.06], [3.86, 2.72, 21.83], [4.86, 5.26, 30.85], [3.89, 6.57, 28.62], [4.86, 5.26, 26.28], [3.91, 6.6, 23.94], [4.86, 5.31, 21.64], [0.01, 0.0, 30.85], [4.86, 1.32, 28.62], [0.0, 0.0, 26.28], [4.85, 1.3, 23.99], [0.0, 0.0, 21.6]], "largest_force_eV_per_A": 0.038}, "run_times": ["structure search with the learned potential PET-MAD and D3 (62 atoms): 104 s on 16 vCPUs (AMD EPYC).", "r²SCAN+rVV10 relaxation of a slab in our DFT code, 7 runs (30 to 62 atoms): 24 to 170 s each on 16 vCPUs (AMD EPYC).", "r²SCAN+rVV10 single point of a slab in our DFT code, 7 runs (30 to 62 atoms): 11 to 117 s each on 16 vCPUs (AMD EPYC)."]}